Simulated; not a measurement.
{"formula": "K3AcOs2O9", "space_group": "P-3m1", "property": "relaxed structure and formation energy", "method": {"name": "r²SCAN", "program": "dft", "known_error": "On oxides and halides in our tests, it missed measured formation enthalpies by 0.07 eV per atom and volumes by 1% on average."}, "notes": ["A learned potential took the relaxation's first steps, and DFT finished it. No distortion of lower symmetry was looked for, except any that an order of spins or orbitals brings, so the crystal may be unstable against one.", "The values with spin–orbit coupling rest on a further run, with no atom moved and the spins started along c. All the others leave it out.", "The hull is built from a list of measured and predicted phases of these elements, in the same method. Most of those were relaxed by a learned potential and then loosely by DFT, which in a few left the potential's cell as it was.", "In our tests the cohesive energies of 22 transition metals missed by 0.4 eV per atom on average, and a compound carries its elements' errors in proportion.", "The states at the Fermi level are averaged over about 0.1 eV.", "A label such as K1 counts that element's sites, in the structure's order.", "The formation energy is relative to bcc K, fcc Ac, hcp Os and O₂ molecules.", "Our list of phases has no other structure of this formula, so none was compared.", "Actinium has no stable isotope, so this crystal is radioactive.", "Without a U, r²SCAN can turn an insulating oxide or halide with moments into a metal.", "The magnetic orders were compared without spin–orbit coupling, which is strong on Os, and can change which is lowest.", "r²SCAN can give a metal moments that are too large, or that the real one lacks, and can choose the wrong order."], "values": {"formation_energy_eV_per_atom": -1.837, "energy_above_hull_meV_per_atom": 66, "cohesive_energy_eV_per_atom": 5.03, "band_gap_eV": 0.0, "states_at_fermi_level_per_eV_per_atom": 0.29, "unenhanced_sommerfeld_coefficient_mJ_per_K2_per_mol_of_atoms": 0.68, "density_g_per_cm3": 6.66, "volume_Å3_per_atom": 14.44, "magnetic_order": "antiferromagnetic", "kind_of_order_is_decided_in_this_method": true, "net_moment_μB_per_formula_unit": 0.0, "formation_energy_with_spin_orbit_eV_per_atom": -1.843, "band_gap_with_spin_orbit_eV": 0.0, "states_at_fermi_level_with_spin_orbit_per_eV_per_atom": 0.29, "dimensions_of_bonding": 3, "is_polar": false, "nearest_neighbours_Å": {"Os–O": 1.86, "Ac–O": 2.43, "K–O": 2.81}, "neighbours": {"K1": "12 O (6 at 2.82 and 6 at 2.88 Å) [KO₁₂ cuboctahedron]", "K2": "12 O (3 at 2.81, 6 at 2.88 and 3 at 3.46 Å) and 1 Os at 3.35 Å [distorted KO₁₂ cuboctahedron]", "Ac": "6 O at 2.43 Å [AcO₆ octahedron, angles 81 to 99°]", "Os": "6 O (3 at 1.86 and 3 at 1.98 Å) [OsO₆ octahedron]", "O1": "2 Os at 1.98 Å (180° apart) and 4 K (2 at 2.81 and 2 at 2.88 Å)", "O2": "1 Os at 1.86 Å, 1 Ac at 2.43 Å and 4 K (1 at 2.82, 2 at 2.88 and 1 at 3.46 Å)"}, "shortest_distances_of_other_pairs_Å": {"K–Ac": 3.65, "Os–Os": 3.96}, "lowest_mixture_of_other_formulas": [{"formula": "K2OsO4", "space_group": "Amm2", "share_of_atoms": 0.467, "formation_energy_eV_per_atom": -1.574, "structure_is_from": "our own calculations"}, {"formula": "Ac3Os2O10", "space_group": "C2/m", "share_of_atoms": 0.333, "formation_energy_eV_per_atom": -2.552, "structure_is_by_analogy": true}, {"formula": "K3OsO5", "space_group": "P3_121", "share_of_atoms": 0.2, "formation_energy_eV_per_atom": -1.593, "structure_is_by_analogy": true}], "energy_above_that_mixture_meV_per_atom": 66}, "structure": {"cell": {"a": 5.754, "c": 7.551}, "sites": [["K", "1a", 0, 0, 0], ["K", "2d", "1/3", "2/3", 0.3006], ["Ac", "1b", 0, 0, 0.5], ["Os", "2d", "1/3", "2/3", 0.8575], ["O", "3e", 0.5, 0, 0], ["O", "6i", 0.182, 0.818, 0.7133]], "relaxed_in": "r²SCAN", "before_relaxation": {"source": "a calculated one from the Alexandria database", "space_group": "P-3m1", "cell": {"a": 5.832, "c": 7.565}, "sites": [["K", "1a", 0, 0, 0], ["K", "2d", "1/3", "2/3", 0.3062], ["Ac", "1b", 0, 0, 0.5], ["Os", "2d", "1/3", "2/3", 0.857], ["O", "3e", 0.5, 0, 0], ["O", "6i", 0.182, 0.818, 0.7103]]}}, "notes_on_the_results": {"notes": ["Through its 6 O, Ac shares corners with 6 Os. Through its 6 O, Os shares corners with 3 Ac and 3 Os (Os–O–Os 180°). That count leaves out K."]}, "run_times": {"relaxation_and_ground_state": ["The learned potential PET-MAD, first guess at the structure, which DFT may not use (15 atoms): 8 s on 4 vCPUs (AMD EPYC).", "r²SCAN single point, 6 runs: from 14 s (15 atoms, 100 k-points, light settings) to 55 s (15 atoms, 100 k-points, spin-polarised, light settings) on 4 vCPUs (Intel Xeon), summing to 3.4 min.", "r²SCAN single point, 12 runs: from 6 s (15 atoms, 525 k-points) to 93 s (30 atoms, 72 k-points, spin-polarised, light settings) on 16 vCPUs, summing to 7.6 min.", "r²SCAN relaxation, 3 runs (6 steps): from 35 s (15 atoms, 240 k-points) to 2.5 min (30 atoms, 144 k-points, spin-polarised) on 16 vCPUs, summing to 4.5 min.", "r²SCAN single point with band energies (30 atoms, 243 k-points, bands at 69 k-points, spin-polarised): 2.9 min on 16 vCPUs (Intel Xeon).", "r²SCAN single point with density of states (30 atoms, 50 k-points, 400-point k-mesh for the density of states, spin-polarised): 28 s on 16 vCPUs (AMD EPYC).", "r²SCAN+SOC single point with density of states (30 atoms, 50 k-points, 400-point k-mesh for the density of states): 4.7 min on 16 vCPUs (AMD EPYC).", "Together these used 5.6 vCPU-hours."]}}